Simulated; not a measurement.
{"formula": "HgCdS2", "space_group": "Pna2_1", "property": "surface energy and band edges", "of": {"face": "(0 1 0)", "termination": "HgCdS2, with HgCdS2 at 2.07 Å beneath it as cut"}, "method": {"name": "r²SCAN+rVV10 on a slab, with HSE06 for the band edges that are marked so", "program": "dft", "known_error": "In our tests on ten faces, ionisation energies were on average 0.4 eV off in HSE06 and 0.8 in r²SCAN, and up to 1.1 and 1.7 too low (MgO), and seven faces' affinities 0.3 and 0.4 eV off on average, and up to 0.9 and 1.2; the surface energy is untested."}, "notes": ["The cut breaks 4.1 Cd–S (2.53 Å) and 4.1 Hg–S (2.55 Å) bonds per nm², for the two new faces together.", "The slab is bare and stoichiometric. A learned potential (PET-OMat) chose its cut and starting positions, from which r²SCAN+rVV10 relaxed it, with its middle held. A reconstruction may have been missed.", "The values leave out spin–orbit coupling.", "The remaining notes are on the crystal's structure and ground state.", "Without spin–orbit coupling, a narrow gap in r²SCAN+rVV10 of a compound of Sb, Te, Hg or Tl can be too wide as well as too narrow."], "values": {"surface_energy_J_per_m2": 0.43, "ionisation_energy_eV": 5.88, "electron_affinity_eV": 5.18, "ionisation_energy_hse06_eV": 6.23, "electron_affinity_hse06_eV": 4.91, "gap_at_face_eV": 0.7, "tensile_surface_stress_averaged_over_directions_N_per_m": 0.3, "outer_atoms_move_out_from_slab_middle_A": {"S": 0.11, "Hg": -0.22, "Cd": -0.6}}, "structure": {"cell": {"a": 7.2, "b": 8.304, "c": 6.777}, "sites": [["Hg", "4a", 0.0834, 0.1245, 0], ["Cd", "4a", 0.0838, 0.6245, 0.0002], ["S", "4a", 0.0821, 0.6237, 0.6261], ["S", "4a", 0.0844, 0.1269, 0.6224]], "relaxed_in": "r²SCAN+rVV10", "starting_structure": "a calculated one from the Alexandria database", "slab": {"atoms": 48, "thickness_A": 24.9, "surface_cell": {"a": 6.78, "b": 7.2, "gamma": 90.0}}}, "ground_state": {"method": "r²SCAN+rVV10", "program": "dft", "energy_above_hull_meV_per_atom": 25, "magnetic_order": "none"}, "notes_on_the_results": {"notes": ["Another cut of this face gives 0.43 J/m²."]}, "run_times": {"this_property": ["The learned potential PET-OMat, first guess at the structure, which DFT may not use (16 atoms): 8 s on 4 vCPUs (AMD EPYC).", "The learned potential PET-OMat, screening and relaxations of candidate slabs, 3 runs (at most 128 atoms): from 35 s (1 face) to 4.2 min (13 faces) on 16 vCPUs (Intel Xeon), summing to 5.7 min.", "r²SCAN+rVV10 relaxation in a fixed cell, 10 runs (cell with vacuum): from 35 s (32 atoms, 12 k-points, 6 steps) to 96 s (48 atoms, 12 k-points, 7 steps) on 16 vCPUs (AMD EPYC), summing to 10 min.", "r²SCAN+rVV10 single point, 20 runs: from 10 s (16 atoms, 100 k-points) to 57 s (48 atoms, 15 k-points, cell with vacuum) on 16 vCPUs, summing to 10 min.", "r²SCAN+rVV10 single point with band energies, 5 runs (48 atoms, cell with vacuum): from 79 s (20 k-points, bands at 16 k-points) to 2.5 min (15 k-points, bands at 17 k-points) on 16 vCPUs (AMD EPYC), summing to 8.2 min.", "r²SCAN+rVV10 single point with band energies (16 atoms, 54 k-points, bands at 1 k-point): 23 s on 4 vCPUs (AMD EPYC).", "HSE06 single point (16 atoms, 54 k-points): 25 s on 32 vCPUs (AMD EPYC).", "HSE06 single point, 5 runs (32 atoms, cell with vacuum): from 76 s to 2.2 min (both of those: 6 k-points) on 16 vCPUs, summing to 9.5 min.", "Together these used 12 vCPU-hours.", "These runs were for 5 cuts of its faces together."]}}